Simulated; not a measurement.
{"formula": "Rb2Mg3SiAs4", "space_group": "C222", "property": "electric field gradients and quadrupole couplings", "method": {"name": "r²SCAN+rVV10", "program": "dft", "known_error": "In our tests on 74 crystals, 83 quadrupole couplings of various elements lay typically 10% from the measured ones, and within 25% four times in five, though small ones can be far off."}, "notes": ["The gradients are for atoms at rest. Vzz is the tensor's principal value of largest size. A coupling is the size of eQVzz/h, for the isotope's tabulated quadrupole moment Q (Stone, IAEA, INDC(NDS)-0833, 2021). A site's number counts its element's sites in the structure's order.", "The remaining notes are on the crystal's structure and ground state.", "The gap in r²SCAN+rVV10 is typically 20 to 30% too narrow, by our tests."], "caution": "Some of these results are doubtful; see the notes after them.", "values": {"sites": {"Rb": {"Vzz_1e21_V_per_m2": -2.41, "asymmetry": 0.83, "isotope": "87Rb", "quadrupole_coupling_size_MHz": 7.78, "highest_NQR_line_MHz": 4.31}, "Mg1": {"Vzz_1e21_V_per_m2": -0.27, "asymmetry": 0.14, "isotope": "25Mg", "quadrupole_coupling_size_MHz": 1.32, "highest_NQR_line_MHz": 0.395}, "Mg2": {"Vzz_1e21_V_per_m2": 1.48, "asymmetry": 0.0, "isotope": "25Mg", "quadrupole_coupling_size_MHz": 7.1, "highest_NQR_line_MHz": 2.13}, "Mg3": {"Vzz_1e21_V_per_m2": -0.27, "asymmetry": 0.11, "isotope": "25Mg", "quadrupole_coupling_size_MHz": 1.28, "highest_NQR_line_MHz": 0.383}, "Si": {"Vzz_1e21_V_per_m2": 0.145, "asymmetry": 0.07}, "As": {"Vzz_1e21_V_per_m2": 17.6, "asymmetry": 0.39, "Vzz_axis": "towards a neighbouring Si", "isotope": "75As", "quadrupole_coupling_size_MHz": 132, "highest_NQR_line_MHz": 67.6}}}, "structure": {"cell": {"a": 6.068, "b": 14.427, "c": 6.06}, "sites": [["Rb", "4k", 0.25, 0.25, 0.2513], ["Mg", "2a", 0, 0, 0], ["Mg", "2b", 0, 0.5, 0], ["Mg", "2c", 0.5, 0, 0.5], ["Si", "2d", 0, 0, 0.5], ["As", "8l", 0.2268, 0.1017, 0.7268]], "relaxed_in": "r²SCAN+rVV10", "starting_structure": "a calculated one, made by putting other elements into a structure from the Materials Project or the Crystallography Open Database and relaxing it with the learned potential PET-OMat"}, "ground_state": {"method": "r²SCAN+rVV10", "program": "dft", "energy_above_hull_meV_per_atom": 0, "magnetic_order": "none"}, "notes_on_the_results": {"notes": ["By Löwdin's projections, As's p orbital along the axis of Vzz holds 1.21 electrons, and the two across it 1.64 each on average. These counts move charge from anions to cations, so they compare only between sites with like neighbours, and to about 0.03 electron. In our tests such counts followed large changes of a gradient, but not always those of about 10%.", "Where the asymmetry is near 1, Vzz's sign and axis say little."]}, "run_times": {"this_property": ["r²SCAN+rVV10 single point with electric field gradients (10 atoms, 144 k-points): 20 s on 4 vCPUs (AMD EPYC).", "r²SCAN+rVV10 single point (10 atoms, 144 k-points): 29 s on 4 vCPUs (AMD EPYC).", "Together these used 3.3 vCPU-minutes."]}}